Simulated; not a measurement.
{"formula": "Sn2P2Se6", "space_group": "P2_1/c", "property": "point defect", "of": {"defect": "O on Se's site", "site": ["Se", "4e", 0.1048, 0.1881, 0.9412]}, "method": {"name": "r²SCAN+rVV10 supercell at one k-point, searched from several starting structures in PBEsol, corrected for its size, and set against HSE06's band edges", "program": "VASP 6.6.1, with our DFT code for the band edges and the permittivity, and pydefect 0.10.1 for the correction"}, "notes": ["Charges from +2 to −2 were calculated, in a supercell of 60 atoms whose images lie 10.3 Å apart. There, at one mean-value k-point, away from Γ, VASP relaxed 19 defect structures with PBEsol, and then, with r²SCAN+rVV10, the best at each charge that the defect held. A relaxation stops, often at its first step in the second functional, once it is predicted to gain under 4 meV more in the first or 8 meV in the second, and that gain is counted. One that runs out of steps may have up to 50 meV left. The size correction (after Kumagai and Oba) uses a static permittivity of 29 to 60 by axis. Of three sites it is on the one that is lowest at a charge of 0, by 0.17 and 0.38 eV in PBEsol. Its other charges were started only there, and on another site its levels may differ.", "An electron that might trap itself beside it wasn't sought. Only the nearest neighbours are listed, so longer bonds may be left out.", "The remaining notes are on the crystal's structure and ground state.", "The gap in r²SCAN+rVV10 is typically 20 to 30% too narrow, by our tests."], "caution": "Some of these results are doubtful; see the notes after them.", "values": {"host_band_gap_eV": 1.71, "stable_charges": [0, -2], "transition_levels": [{"charges": "0/-2", "above_valence_band_eV": 1.42, "below_conduction_band_eV": 0.29}], "formation_energy_with_fermi_level_at_valence_band_top_eV": {"0": 0.53, "-1": 2.43, "-2": 3.37}, "formation_energy_with_fermi_level_in_mid_gap_eV": 0.53, "growth_for_these_energies": {"favours_the_defect": "most", "chemical_potentials_from_elements_at_0_K_eV": {"O": -3.12, "Se": -0.2}, "in_equilibrium_with": ["the phases into which the crystal would decompose, in its place", "elemental P", "solid SnSe₂ from the Materials Project", "solid SnP₂Se₆ (structure by analogy)", "solid SnP₂O₇ from the Materials Project"]}, "capture_of_a_carrier": {"charge_before": -2, "captures": "hole", "zero_phonon_line_eV": 0.94, "relaxation_energy_eV": 0.62, "mean_phonon_energy_meV": 23, "huang_rhys_factor": 27.7, "classical_barrier_to_nonradiative_capture_eV": 0.04, "emission_peak_if_radiative_eV": null, "emission_width_at_300_K_eV": null}}, "structure": {"cell": {"a": 6.852, "b": 7.673, "c": 11.909, "beta": 124.36}, "sites": [["Sn", "4e", 0.2482, 0.128, 0.2891], ["P", "4e", 0.1224, 0.6062, 0.0673], ["Se", "4e", 0.1048, 0.1881, 0.9412], ["Se", "4e", 0.2912, 0.6985, 0.9646], ["Se", "4e", 0.3783, 0.0065, 0.7669]], "relaxed_in": "r²SCAN+rVV10", "starting_structure": "a measured one from the Crystallography Open Database"}, "ground_state": {"method": "r²SCAN+rVV10", "program": "our DFT code", "energy_above_hull_meV_per_atom": 12, "magnetic_order": "none"}, "notes_on_the_results": {"notes": ["Aligned by the mean electrostatic potential, HSE06's valence-band top lies 0.19 eV below r²SCAN+rVV10's, and its conduction-band bottom 0.17 eV above r²SCAN+rVV10's, whose gap is 1.35 eV with the supercell's settings. These values leave out spin–orbit coupling, which narrows the ground state's gap by 0.03 eV. Unless it is said below, a deep level stays put while those edges move, so its depth changes by that edge's shift.", "The level (0/−2) takes more than one electron at once (negative U), and there the charge −1 lies 0.48 eV higher.", "At a charge of 0, it has 1 P at 1.54 Å, where Se had 1 P at 2.18 Å, and lies 0.7 Å off the site. At a charge of −2, it has 1 P at 1.56 Å, where Se had 1 P at 2.18 Å, and lies 0.9 Å off the site, and one P atom has moved 0.9 Å towards the defect's site.", "These energies put the crystal 12 meV per atom above its competing phases of other formulas, which is within the functional's error, so it is taken as level with them, which narrows the chemical potentials' range or fixes them.", "At a charge of −2 the defect can capture a hole from the valence-band top, which frees 0.94 eV. The atoms then move, by 7.6 amu^½ Å in mass-weighted distance, and give 0.62 eV to phonons, so the emission peaks at 0.31 eV. Of that relaxation, 0.12 eV is the correction for the cell's size, mostly for the ions' polarisation beyond it. The motion and its forces are only those within the cell. By the forces that set off that motion, the phonons' mean energy is 23 meV, and so the Huang–Rhys factor is 28. That makes the band 0.28 eV wide at half its height in the cold, and 0.44 eV at 300 K. The two states' parabolas cross 0.04 eV up, which is the classical barrier to capture without light. Any error in HSE06's gap passes into these energies. This capture is at the level (−1/−2), 0.94 eV above the valence-band top and 0.78 eV below the conduction-band bottom. That isn't among the levels above, since the state at a charge of −1 misses being stable by 0.48 eV where it comes nearest. In that state, with one unpaired electron and 62% of the atoms' spin on one Se and one P, it has 1 P at 1.56 Å, where Se had 1 P at 2.18 Å, and lies 0.8 Å off the site. Stiff modes rule the phonons' mean energy, so the Huang–Rhys factor is a lower bound. By these energies so much of what the capture frees goes to phonons that it would hardly give light, so its peak and width are only for information. In our tests in GaN, this method's emission peaks were 0.15 to 0.9 eV too low.", "That near the conduction-band bottom, and at so high a charge, (0/−2) may not lie in the gap at all, given the error of the correction for the cell's size.", "With the Fermi level at the valence-band top, the formation energy is 3.63 eV at a charge of +2 and 3.34 eV at +1. By these runs those charges are never stable, and in a larger cell the defect may not keep them.", "O₂ is taken as no richer than at 1000 K and 1 bar, and all else is at 0 K. With the Fermi level less than 0.03 eV below the conduction-band bottom its energy is below zero, so it would form until it had pushed the Fermi level back.", "Another form of this crystal is 2 meV per atom lower, so this one may be unstable to a distortion that this supercell can't hold."], "on_the_method": {"known_error": "This sort of defect wasn't checked systematically, but donors' levels deeper than 0.1 eV were 0.4 eV from measured ones on average, and anion vacancies' 0.6 eV; formation energies were 0.5 eV off for Schottky and Frenkel pairs, nearly all in halides, and a like calculation of neutral oxygen vacancies was 0.8 eV off."}}, "run_times": {"this_property": ["Our DFT code, r²SCAN single point (20 atoms, 24 k-points): 20 s on 4 vCPUs (AMD EPYC).", "Our DFT code, r²SCAN single point (20 atoms, 72 k-points): 13 s on 16 vCPUs (AMD EPYC).", "Our DFT code, r²SCAN single point with band energies, 3 runs (20 atoms, 24 k-points): from 14 s (bands at 44 k-points) to 22 s (bands at 71 k-points) on 16 vCPUs (AMD EPYC), summing to 52 s.", "Our DFT code, HSE06 single point with band energies (20 atoms, 36 k-points, bands at 6 k-points): 5.8 min on 32 vCPUs (AMD EPYC).", "Our DFT code, r²SCAN single point with band energies (20 atoms, 36 k-points, bands at 4 k-points): 24 s on 4 vCPUs (AMD EPYC).", "Our DFT code, r²SCAN DFPT Γ-point phonons, permittivity and Born charges with their ground state (20 atoms, 36 k-points, further k-points of its own for the field's response): 3.4 min on 16 vCPUs (AMD EPYC).", "Our DFT code, r²SCAN DFPT Γ-point phonons with their ground state (20 atoms, 120 k-points): 3.2 min on 16 vCPUs (AMD EPYC).", "pydefect, finite-size charge corrections, 19 runs: 2 to 3 s each on 4 vCPUs, summing to 40 s.", "Its runs, timed or not, include those on the perfect crystal, and any on an element, but not those behind its hull of competing phases."]}}